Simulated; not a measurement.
{"formula": "Cs2BiCuBr6", "space_group": "Fm-3m", "property": "orbital make-up of the electronic states", "method": {"name": "r²SCAN+rVV10, with Löwdin's projections of the states", "program": "our DFT code", "known_error": "In our tests on 61 crystals, our DFT code and VASP agreed within 0.05 eV on a centre and 1 point on a share nine times in ten, but another choice of orbitals often changes a share by 10 to 60% of itself, and typically moves a centre by 0.1 eV, or by 0.3 for an early metal's d and 0.7 for a metal's p."}, "notes": ["Our DFT code projects the states on free atoms' orbitals, made orthogonal by Löwdin's method, and our own script averages over energy, so counts and shares are approximate.", "A shell's centre is the mean energy of the middle 80% of its filled states, over all its element's atoms, and its marks are the means around their 10% and 90% points. Its count includes its share of the bonds, so a formally empty shell has one too.", "Energies are from the valence-band top, and states are counted down to −12 eV, or −17 for Cs 5p, Bi 6s, Bi 6p and Br 4p. A shell may have gaps between its marks, so its centre is a mean and needn't be a level. Weight in a distant band can pull a mark far out, and the centre too.", "The shares of the highest filled and the lowest empty state are means over any states that are degenerate with them. Those within 0.3 eV can differ, since a flatter band nearby can outweigh that state.", "The rest of the states lies in shells that aren't named, such as most elements' outer s, or in no orbital, as between the atoms. Most metals' empty p shells aren't projected on, so their neighbours' counts and shares take in part of that weight.", "The empty d shell of Cs isn't projected on, so the other atoms' shares take in part of that weight.", "These states are calculated without spin–orbit coupling, which would split Bi 6p, Br 4p and Cs 5p.", "The remaining notes are on the crystal's structure and ground state.", "r²SCAN binds monovalent Cu in halides too weakly against divalent Cu and the metal, by 0.3 to 0.5 eV for each Cu atom in our tests against measurement. So it makes the real CuCl, CuBr and CuI unstable, and halides with less Cu too stable.", "r²SCAN+rVV10 puts Cu's and Ag's filled d levels too high, so such a compound's gap is typically 1 to 2 eV too narrow, and can close.", "With spin–orbit coupling a gap in r²SCAN+rVV10 is usually too narrow, so it needn't be nearer the real one than the gap without."], "values": {"filled_shells": {"Cs 5p": {"electrons_per_atom": 6.0, "centre_eV": -8.32, "lower_mark_eV": -8.4, "upper_mark_eV": -8.3}, "Bi 6s": {"electrons_per_atom": 2.0, "centre_eV": -10.83, "lower_mark_eV": -14.1, "upper_mark_eV": -4.3}, "Bi 6p": {"electrons_per_atom": 2.1, "centre_eV": null, "lower_mark_eV": null, "upper_mark_eV": -1.4}, "Cu 3d": {"electrons_per_atom": 9.8, "centre_eV": -1.25, "lower_mark_eV": -3.1, "upper_mark_eV": -0.6}, "Br 4p": {"electrons_per_atom": 5.5, "centre_eV": -3.08, "lower_mark_eV": -4.9, "upper_mark_eV": -2.0}}, "shares_within_0.3_eV_of_the_valence_band_top_percent": {"Cu 3d": 56, "Br 4p": 35, "Bi 6s": 4, "Bi 6p": 2, "the rest": 2}, "shares_within_0.3_eV_of_the_conduction_band_bottom_percent": {"Bi 6p": 56, "Br 4p": 10, "Cu 3d": 1, "the rest": 33}, "shares_of_the_highest_filled_state_percent": {"Cu 3d": 54, "Br 4p": 40, "Bi 6s": 5, "the rest": 1}, "shares_of_the_lowest_empty_state_percent": {"Bi 6p": 57, "Br 4p": 5, "Cu 3d": 1, "the rest": 36}}, "structure": {"cell": {"a": 10.953}, "sites": [["Cs", "8c", 0.25, 0.25, 0.25], ["Bi", "4a", 0, 0, 0], ["Cu", "4b", 0.5, 0.5, 0.5], ["Br", "24e", 0.2609, 0, 0]], "relaxed_in": "r²SCAN+rVV10", "starting_structure": "a calculated one from the Alexandria database"}, "ground_state": {"method": "r²SCAN+rVV10", "program": "our DFT code", "energy_above_hull_meV_per_atom": 12, "magnetic_order": "none"}, "notes_on_the_results": {"notes": ["Part of Bi 6p lies far down, among the s bands, which pull its lower mark down to −13.8 eV, and can pull its centre too, which comes out at −5.37 eV, so neither is given as a value.", "The highest energy at which Cs 5p holds most of the states is −8.25 eV, and the next band begins 2.25 eV above that."]}, "run_times": {"this_property": ["Our DFT code, r²SCAN+rVV10 single point with density of states (10 atoms, 4×4×4 k-mesh, 9×9×9 k-mesh for the density of states): 10 s on 16 vCPUs (Intel Xeon)."]}}